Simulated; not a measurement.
{"formula": "TlAgI2", "space_group": "I4/mcm", "property": "relaxed structure and formation energy", "method": {"name": "r²SCAN+rVV10", "program": "our DFT code", "known_error": "On compounds with a large volume per atom in our tests, it missed measured formation enthalpies by 0.06 eV per atom and volumes by 1.7% on average. Its competing phases and elements may have used any of our builds. Put on one zero, their energies agreed within 0.13 meV per atom in nine of ten, but about one magnetic run in fifty ended in another state."}, "notes": ["A learned potential took the relaxation's first steps, and DFT finished it. No distortion of lower symmetry was looked for, except any that an order of spins or orbitals brings, so the crystal may be unstable against one.", "The values with spin–orbit coupling rest on a further run, with no atom moved. All the others leave it out. In our tests on six compounds, our DFT code and VASP differed by 0.01 eV per atom on average in the coupling's effect on the formation energy.", "The hull is built from a list of measured and predicted phases of these elements, in the same method. Most of those were relaxed by a learned potential and then loosely by DFT, which in a few left the potential's cell as it was.", "In our tests the cohesive energies of 22 transition metals missed by 0.4 eV per atom on average, and a compound carries its elements' errors in proportion.", "Without spin–orbit coupling, which lowers free atoms of Tl, Pb, Bi and Po, the cohesive energy is too high.", "The formation energy is relative to hcp Tl, fcc Ag and solid I₂.", "r²SCAN+rVV10 puts Cu's and Ag's filled d levels too high, so such a compound's gap is typically 1 to 2 eV too narrow, and can close.", "With spin–orbit coupling a gap in r²SCAN+rVV10 is usually too narrow, so it needn't be nearer the real one than the gap without."], "structure": {"cell": {"a": 8.285, "c": 7.673}, "sites": [["Tl", "4a", 0, 0, 0.25], ["Ag", "4b", 0, 0.5, 0.25], ["I", "8h", 0.1821, 0.6821, 0]], "relaxed_in": "r²SCAN+rVV10", "before_relaxation": {"source": "a measured one from the Crystallography Open Database", "space_group": "I4/mcm", "cell": {"a": 8.34, "c": 7.66}, "sites": [["Tl", "4a", 0, 0, 0.25], ["Ag", "4b", 0, 0.5, 0.25], ["I", "8h", 0.182, 0.682, 0]]}}, "values": {"formation_energy_eV_per_atom": -0.512, "energy_above_hull_meV_per_atom": 0, "cohesive_energy_eV_per_atom": 2.62, "band_gap_eV": 1.76, "gap_is_direct": true, "least_direct_gap_eV": 1.76, "density_g_per_cm3": 7.14, "volume_Å3_per_atom": 32.92, "magnetic_order": "none", "formation_energy_with_spin_orbit_eV_per_atom": -0.46, "band_gap_with_spin_orbit_eV": 1.45, "least_direct_gap_with_spin_orbit_eV": 1.45, "dimensions_of_bonding": 3, "is_polar": false, "nearest_neighbours_Å": {"Ag–I": 2.87, "Tl–I": 3.59}, "neighbours": {"Tl": "8 I at 3.59 Å", "Ag": "4 I at 2.87 Å [AgI₄ tetrahedron, angles 96 to 117°]", "I": "2 Ag at 2.87 Å (84° apart) and 4 Tl at 3.59 Å"}, "shortest_distances_of_other_pairs_Å": {"Tl–Tl": 3.84, "Ag–Ag": 3.84}, "lowest_mixture_of_other_formulas": [{"formula": "Tl2AgI3", "space_group": "R-3", "share_of_atoms": 0.75, "formation_energy_eV_per_atom": -0.59, "structure_is_from": "the Materials Project"}, {"formula": "AgI", "space_group": "P6_3mc", "share_of_atoms": 0.25, "formation_energy_eV_per_atom": -0.269, "structure_is_from": "the Materials Project"}], "energy_above_that_mixture_meV_per_atom": -2}, "measured": ["Measured at an unlisted temperature: a = 8.340 Å and c = 7.660 Å (Bulletin de la Societe Chimique de France, page 3028, 1972; COD 1509391). The relaxed volume is 1.1% smaller. In the measured cell, the relaxed fractional coordinates put every atom within 0.01 Å of its measured place.", "The measured thermal conductivity of the lattice is 0.25 W/(m K), at 300 K, by a physical property measurement system, on a polycrystal (Zeng et al., arXiv:2310.01838, 2023).", "Measured: volume 33.30 Å³/atom (diffraction)."], "notes_on_the_results": {"notes": ["Through its 8 I, Tl shares faces with 2 Tl, edges with 4 Tl and 4 Ag, and corners with 8 Tl and 8 Ag. Through its 4 I, Ag shares edges with 4 Tl and 2 Ag, and corners with 8 Tl.", "An estimate puts this formula's other structure higher. It rests on a stored DFT result in our DFT code's r²SCAN, shifted by a fit to the scale of our DFT code's r²SCAN+rVV10. Only the shift depends on a structure that a learned potential relaxed. The nearest is in space group Pnma, and is estimated to lie about 30 meV per atom higher.", "The relaxed crystal is itself among the listed phases, one from the Materials Project, and the Materials Project or the COD lists a sample in its space group.", "No moments survive from a start with parallel spins.", "The band gap is direct, at the zone-boundary point k = (1, 0, 0). Here k is in the reciprocal axes of the conventional cell."]}, "run_times": {"relaxation_and_ground_state": ["Our DFT code, r²SCAN+rVV10 single point, 2 runs (8 atoms): 8 s (3×3×3 k-mesh) and 9 s (32 k-points, spin-polarised) on 4 vCPUs (AMD EPYC).", "Our DFT code, r²SCAN+rVV10 relaxation (8 atoms, 32 k-points, 6 steps): 11 s on 4 vCPUs (AMD EPYC).", "Our DFT code, r²SCAN+rVV10 relaxation (8 atoms, 192 k-points, 4 steps): 8 s on 16 vCPUs (AMD EPYC).", "Our DFT code, r²SCAN+rVV10 single point with band energies, 2 runs (8 atoms, 32 k-points): 5 s (bands at 3 k-points) and 11 s (bands at 36 k-points) on 4 vCPUs (AMD EPYC).", "Our DFT code, r²SCAN+rVV10+SOC single point with band energies, 2 runs (8 atoms, 3×3×3 k-mesh): 6 s (bands at 8 k-points) and 12 s (with a search for the band edges over many further k-points) on 16 vCPUs (AMD EPYC).", "Together these used 9.9 vCPU-minutes."]}}